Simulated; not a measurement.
{"series": "On δ-ZnCl₂(100), one Zn atom takes one acac after another", "what_changes": "their number", "about": "These values are gathered from the members' own records, and the series may have further members that aren't given here. A pair of members is compared in the methods that have both. The methods disagree on it if two put it in opposite orders, each by more than any stated margin, and it's otherwise too close to tell if one is within that margin. Signs are counted likewise. A percentage is null where the mean size is within the margin. Agreement between methods doesn't show that they're right.", "quantities": [{"quantity": "the energy to take up the last ligand from its acid, in eV", "methods_and_checks": ["A model of a step in thermal atomic layer etching. Materials and reagents are varied systematically, so this pair needn't be a known or workable etch. Each value is the energy of its equation's right side less the left, so a large positive one is a very unfavourable step. What isn't in square brackets is a gas. Each gas is the one written molecule, though some would condense or form dimers, as those of Al and Ga do strongly. Plane-wave PAW DFT, with no zero-point terms. Learned potentials proposed the structures, r²SCAN+rVV10 converged them, and any other method is a single point on those. RPBE has no dispersion term, so can put a state that dispersion binds, as it does a large adsorbed molecule, far too high. This sort missed our check against the temperatures at which chlorosilanes and TiCl₄ begin to etch fluoride powders, which tests only an order. Over 17 cases, the energy of an atom's whole removal from one flat face in r²SCAN+rVV10 put 28 of 38 like pairs (74%) in the measured order, where the mark was 75% and chance gives 50%. Those cases rest on seven slabs, and no other ligand or sort of surface was tested. With two or more ligands on the atom, one search alone can miss a far lower form. "], "members": [{"member": "1", "note": "[surface] + Hacac → [Zn with 1 acac] + HCl. acac is acetylacetonate.", "r²SCAN+rVV10": 0.36, "HSE06-D3(BJ)": 0.45, "rev-vdW-DF2": 0.43, "RPBE": 1.03, "ωB97M-V": 0.23}, {"member": "2", "note": "[Zn with 1 acac] + Hacac → [Zn with 2 acac] + HCl. acac is acetylacetonate.", "r²SCAN+rVV10": 0.59, "HSE06-D3(BJ)": 0.75, "rev-vdW-DF2": 0.71, "RPBE": 1.54, "ωB97M-V": 0.49}], "agreement": {"margin": 0.03, "all methods but RPBE": {"on_each_member's_sign": {"agree": 2, "disagree": 0}, "on_each_pair's_order": {"agree": 1, "disagree": 0}}, "all methods": {"on_each_member's_sign": {"agree": 2, "disagree": 0}, "on_each_pair's_order": {"agree": 1, "disagree": 0}}, "HSE06-D3(BJ) against r²SCAN+rVV10": {"on_each_member's_sign": {"agree": 2, "disagree": 0}, "on_each_pair's_order": {"agree": 1, "disagree": 0}, "mean_difference": 0.125, "mean_absolute_difference_as_percent_of_the_mean_size": 26.3, "mean_absolute_difference_in_changes_between_members_as_percent_of_their_mean_size": 30.4}, "rev-vdW-DF2 against r²SCAN+rVV10": {"on_each_member's_sign": {"agree": 2, "disagree": 0}, "on_each_pair's_order": {"agree": 1, "disagree": 0}, "mean_difference": 0.095, "mean_absolute_difference_as_percent_of_the_mean_size": 20.0, "mean_absolute_difference_in_changes_between_members_as_percent_of_their_mean_size": 21.7}, "ωB97M-V against r²SCAN+rVV10": {"on_each_member's_sign": {"agree": 2, "disagree": 0}, "on_each_pair's_order": {"agree": 1, "disagree": 0}, "mean_difference": -0.115, "mean_absolute_difference_as_percent_of_the_mean_size": 24.2, "mean_absolute_difference_in_changes_between_members_as_percent_of_their_mean_size": 13.0}, "RPBE against r²SCAN+rVV10": {"on_each_member's_sign": {"agree": 2, "disagree": 0}, "on_each_pair's_order": {"agree": 1, "disagree": 0}, "mean_difference": 0.81, "mean_absolute_difference_as_percent_of_the_mean_size": 170.5, "mean_absolute_difference_in_changes_between_members_as_percent_of_their_mean_size": 121.7}}}, {"quantity": "the energy for the atom to leave with its ligands, in eV", "methods_and_checks": ["A model of a step in thermal atomic layer etching. Materials and reagents are varied systematically, so this pair needn't be a known or workable etch. Each value is the energy of its equation's right side less the left, so a large positive one is a very unfavourable step. What isn't in square brackets is a gas. Each gas is the one written molecule, though some would condense or form dimers, as those of Al and Ga do strongly. Plane-wave PAW DFT, with no zero-point terms. Learned potentials proposed the structures, r²SCAN+rVV10 converged them, and any other method is a single point on those. RPBE has no dispersion term, so can put a state that dispersion binds, as it does a large adsorbed molecule, far too high. This sort missed our check against the temperatures at which chlorosilanes and TiCl₄ begin to etch fluoride powders, which tests only an order. Over 17 cases, the energy of an atom's whole removal from one flat face in r²SCAN+rVV10 put 28 of 38 like pairs (74%) in the measured order, where the mark was 75% and chance gives 50%. Those cases rest on seven slabs, and no other ligand or sort of surface was tested. With two or more ligands on the atom, one search alone can miss a far lower form. "], "members": [{"member": "1", "note": "[Zn with 1 acac] → [vacancy] + ZnCl(acac). In r²SCAN+rVV10 the vacancy can heal by 0.8 eV.", "r²SCAN+rVV10": 2.29, "HSE06-D3(BJ)": 2.31, "rev-vdW-DF2": 1.98, "RPBE": 0.45, "ωB97M-V": 2.34}, {"member": "2", "note": "[Zn with 2 acac] → [vacancy] + Zn(acac)₂. In r²SCAN+rVV10 the vacancy can heal by 0.8 eV.", "r²SCAN+rVV10": 1.85, "HSE06-D3(BJ)": 1.77, "rev-vdW-DF2": 1.5, "RPBE": -0.7, "ωB97M-V": 1.99}], "agreement": {"margin": 0.03, "all methods but RPBE": {"on_each_member's_sign": {"agree": 2, "disagree": 0}, "on_each_pair's_order": {"agree": 1, "disagree": 0}}, "all methods": {"on_each_member's_sign": {"agree": 1, "disagree": 1}, "on_each_pair's_order": {"agree": 1, "disagree": 0}}, "HSE06-D3(BJ) against r²SCAN+rVV10": {"on_each_member's_sign": {"agree": 2, "disagree": 0}, "on_each_pair's_order": {"agree": 1, "disagree": 0}, "mean_difference": -0.03, "mean_absolute_difference_as_percent_of_the_mean_size": 2.4, "mean_absolute_difference_in_changes_between_members_as_percent_of_their_mean_size": 22.7}, "rev-vdW-DF2 against r²SCAN+rVV10": {"on_each_member's_sign": {"agree": 2, "disagree": 0}, "on_each_pair's_order": {"agree": 1, "disagree": 0}, "mean_difference": -0.33, "mean_absolute_difference_as_percent_of_the_mean_size": 15.9, "mean_absolute_difference_in_changes_between_members_as_percent_of_their_mean_size": 9.1}, "ωB97M-V against r²SCAN+rVV10": {"on_each_member's_sign": {"agree": 2, "disagree": 0}, "on_each_pair's_order": {"agree": 1, "disagree": 0}, "mean_difference": 0.095, "mean_absolute_difference_as_percent_of_the_mean_size": 4.6, "mean_absolute_difference_in_changes_between_members_as_percent_of_their_mean_size": 20.5}, "RPBE against r²SCAN+rVV10": {"on_each_member's_sign": {"agree": 1, "disagree": 1}, "on_each_pair's_order": {"agree": 1, "disagree": 0}, "mean_difference": -2.19, "mean_absolute_difference_as_percent_of_the_mean_size": 106.0, "mean_absolute_difference_in_changes_between_members_as_percent_of_their_mean_size": 161.4}}}, {"quantity": "the energy of the whole removal from this site, in eV", "methods_and_checks": ["A model of a step in thermal atomic layer etching. Materials and reagents are varied systematically, so this pair needn't be a known or workable etch. Each value is the energy of its equation's right side less the left, so a large positive one is a very unfavourable step. What isn't in square brackets is a gas. Each gas is the one written molecule, though some would condense or form dimers, as those of Al and Ga do strongly. Plane-wave PAW DFT, with no zero-point terms. Learned potentials proposed the structures, r²SCAN+rVV10 converged them, and any other method is a single point on those. RPBE has no dispersion term, so can put a state that dispersion binds, as it does a large adsorbed molecule, far too high. This sort missed our check against the temperatures at which chlorosilanes and TiCl₄ begin to etch fluoride powders, which tests only an order. Over 17 cases, the energy of an atom's whole removal from one flat face in r²SCAN+rVV10 put 28 of 38 like pairs (74%) in the measured order, where the mark was 75% and chance gives 50%. Those cases rest on seven slabs, and no other ligand or sort of surface was tested. With two or more ligands on the atom, one search alone can miss a far lower form. "], "members": [{"member": "1", "note": "[surface] + Hacac → [vacancy] + ZnCl(acac) + HCl. In r²SCAN+rVV10 the vacancy can heal by 0.8 eV.", "r²SCAN+rVV10": 2.65, "HSE06-D3(BJ)": 2.75, "rev-vdW-DF2": 2.4, "RPBE": 1.48, "ωB97M-V": 2.58}, {"member": "2", "note": "[surface] + 2 Hacac → [vacancy] + Zn(acac)₂ + 2 HCl. In r²SCAN+rVV10 the vacancy can heal by 0.8 eV.", "r²SCAN+rVV10": 2.8, "HSE06-D3(BJ)": 2.97, "rev-vdW-DF2": 2.64, "RPBE": 1.86, "ωB97M-V": 2.71}], "agreement": {"margin": 0.03, "all methods but RPBE": {"on_each_member's_sign": {"agree": 2, "disagree": 0}, "on_each_pair's_order": {"agree": 1, "disagree": 0}}, "all methods": {"on_each_member's_sign": {"agree": 2, "disagree": 0}, "on_each_pair's_order": {"agree": 1, "disagree": 0}}, "HSE06-D3(BJ) against r²SCAN+rVV10": {"on_each_member's_sign": {"agree": 2, "disagree": 0}, "on_each_pair's_order": {"agree": 1, "disagree": 0}, "mean_difference": 0.135, "mean_absolute_difference_as_percent_of_the_mean_size": 5.0, "mean_absolute_difference_in_changes_between_members_as_percent_of_their_mean_size": 46.7}, "rev-vdW-DF2 against r²SCAN+rVV10": {"on_each_member's_sign": {"agree": 2, "disagree": 0}, "on_each_pair's_order": {"agree": 1, "disagree": 0}, "mean_difference": -0.205, "mean_absolute_difference_as_percent_of_the_mean_size": 7.5, "mean_absolute_difference_in_changes_between_members_as_percent_of_their_mean_size": 60.0}, "ωB97M-V against r²SCAN+rVV10": {"on_each_member's_sign": {"agree": 2, "disagree": 0}, "on_each_pair's_order": {"agree": 1, "disagree": 0}, "mean_difference": -0.08, "mean_absolute_difference_as_percent_of_the_mean_size": 2.9, "mean_absolute_difference_in_changes_between_members_as_percent_of_their_mean_size": 13.3}, "RPBE against r²SCAN+rVV10": {"on_each_member's_sign": {"agree": 2, "disagree": 0}, "on_each_pair's_order": {"agree": 1, "disagree": 0}, "mean_difference": -1.05, "mean_absolute_difference_as_percent_of_the_mean_size": 38.7, "mean_absolute_difference_in_changes_between_members_as_percent_of_their_mean_size": 153.3}}}, {"quantity": "the energy of the whole removal from the bulk crystal, in eV", "methods_and_checks": ["A model of a step in thermal atomic layer etching. Materials and reagents are varied systematically, so this pair needn't be a known or workable etch. Each value is the energy of its equation's right side less the left, so a large positive one is a very unfavourable step. What isn't in square brackets is a gas. Each gas is the one written molecule, though some would condense or form dimers, as those of Al and Ga do strongly. Plane-wave PAW DFT, with no zero-point terms. Learned potentials proposed the structures, r²SCAN+rVV10 converged them, and any other method is a single point on those. RPBE has no dispersion term, so can put a state that dispersion binds, as it does a large adsorbed molecule, far too high. This sort missed our check against the temperatures at which chlorosilanes and TiCl₄ begin to etch fluoride powders, which tests only an order. Over 17 cases, the energy of an atom's whole removal from one flat face in r²SCAN+rVV10 put 28 of 38 like pairs (74%) in the measured order, where the mark was 75% and chance gives 50%. Those cases rest on seven slabs, and no other ligand or sort of surface was tested. With two or more ligands on the atom, one search alone can miss a far lower form. "], "members": [{"member": "1", "note": "[Zn's share of the crystal] + Hacac → ZnCl(acac) + HCl.", "r²SCAN+rVV10": 1.68, "HSE06-D3(BJ)": 1.75, "rev-vdW-DF2": 1.49, "RPBE": 0.75, "ωB97M-V": 1.62}, {"member": "2", "note": "[Zn's share of the crystal] + 2 Hacac → Zn(acac)₂ + 2 HCl.", "r²SCAN+rVV10": 1.83, "HSE06-D3(BJ)": 1.97, "rev-vdW-DF2": 1.73, "RPBE": 1.13, "ωB97M-V": 1.76}], "agreement": {"margin": 0.03, "all methods but RPBE": {"on_each_member's_sign": {"agree": 2, "disagree": 0}, "on_each_pair's_order": {"agree": 1, "disagree": 0}}, "all methods": {"on_each_member's_sign": {"agree": 2, "disagree": 0}, "on_each_pair's_order": {"agree": 1, "disagree": 0}}, "HSE06-D3(BJ) against r²SCAN+rVV10": {"on_each_member's_sign": {"agree": 2, "disagree": 0}, "on_each_pair's_order": {"agree": 1, "disagree": 0}, "mean_difference": 0.105, "mean_absolute_difference_as_percent_of_the_mean_size": 6.0, "mean_absolute_difference_in_changes_between_members_as_percent_of_their_mean_size": 46.7}, "rev-vdW-DF2 against r²SCAN+rVV10": {"on_each_member's_sign": {"agree": 2, "disagree": 0}, "on_each_pair's_order": {"agree": 1, "disagree": 0}, "mean_difference": -0.145, "mean_absolute_difference_as_percent_of_the_mean_size": 8.3, "mean_absolute_difference_in_changes_between_members_as_percent_of_their_mean_size": 60.0}, "ωB97M-V against r²SCAN+rVV10": {"on_each_member's_sign": {"agree": 2, "disagree": 0}, "on_each_pair's_order": {"agree": 1, "disagree": 0}, "mean_difference": -0.065, "mean_absolute_difference_as_percent_of_the_mean_size": 3.7, "mean_absolute_difference_in_changes_between_members_as_percent_of_their_mean_size": 6.7}, "RPBE against r²SCAN+rVV10": {"on_each_member's_sign": {"agree": 2, "disagree": 0}, "on_each_pair's_order": {"agree": 1, "disagree": 0}, "mean_difference": -0.815, "mean_absolute_difference_as_percent_of_the_mean_size": 46.4, "mean_absolute_difference_in_changes_between_members_as_percent_of_their_mean_size": 153.3}}}]}